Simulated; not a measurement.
{"material": "amorphous SiO₂/largely crystalline HfO₂ with an oxide layer of 75% Ho and 25% Ti", "family": "dipole layers between amorphous silica and largely crystalline hafnia", "design": {"dopant": "Ti", "codopant": "Ho", "share": 75}, "added_cations_1e14_per_cm2": {"Ho": 5.44, "Ti": 1.81}, "method": "Learned potentials made this structure. NEP89 quenched the two films, and PET-MAD relaxed them, and then, with every mass set to 25 u, melted the middle of the stack at 5000 K, held it at 3200 K for 4.5 ps, cooled it to 1400 K in 9 ps and then to 100 K, and relaxed it. r²SCAN in our DFT code at 500 eV (PAW, Γ point, dipole correction) then relaxed it for up to 12 steps, towards 0.12 eV/Å. Atoms tagged 0 stayed where the potentials put them, and those tagged 2 moved as one body. The undoped stacks' and crystalline oxides' values were calculated beforehand in our DFT code, with the same PAW files. A threshold shift is the vacuum step of a blank, which is the same stack with a layer of HfO₂, less this stack's. The learned potential is poor for open 4f shells, so it melted Y in place of Ho, and only the DFT relaxation tells the two apart. There Ho is trivalent, with its 4f electrons held in the core, so their levels are left out of the gap.", "check_against_measurements": "This method missed its check: for six elements, differences between mean shifts were 0.32 V off, where 0.25 was allowed and predicting no change gives 0.44. That supports a large change's direction, and not its size. The other quantities are unchecked. No measured shift was compared for Ho. Measured with Ti alone, in other stacks: about +0.25 V for 1 nm of its oxide (Maeng et al., Applied Physics Letters 96, 082905, 2010).", "limits": "There is no silicon channel, gate metal or fixed charge, and the layer was put at the interface by hand. The potentials have no explicit long-range electrostatics. PET-MAD's energies favour large dipoles more than r²SCAN's do, so it probably exaggerates differences between layers. The slab's free faces can set its gap. The melt's height is fixed by an assumed volume for each oxide, which the added thickness mostly repeats.", "note": "This is one small glass. Its step scatters from glass to glass by 0.6 to 1.2 V, depending on the layer, so only the mean of many is a prediction. A state's shares are as our DFT code divides it among the atoms, and another division would give other shares.", "caution": "Some of these results are doubtful; see the notes after them.", "zero_of_the_shifts": "The blank only adds HfO₂ to HfO₂, which should shift nothing, yet its vacuum step lies 0.26 ± 0.05 V from that of the stack with no layer, for an unknown cause. So the zero of these shifts is unsure by about that much, and those from the blank were mostly more negative than the measured ones. This layer's mean shift is negative from the blank and positive from the stack with no layer, so the calculation doesn't show which way it moves a threshold.", "threshold_shift_of_all_cells_V": {"mean": -0.199, "standard_error": 0.074, "cells": 127, "mean_from_the_stack_with_no_layer": 0.061}, "r2SCAN": {"vacuum_step_hafnia_less_silica_eV": -1.66, "slab_gap_eV": 3.862, "highest_filled_state_shares": {"O": 0.94, "Si": 0.02, "Hf": 0.01, "Ho": 0.02, "Ti": 0.01}, "lowest_empty_state_shares": {"O": 0.28, "Si": 0.0, "Hf": 0.19, "Ho": 0.02, "Ti": 0.51}, "threshold_shift_V": 0.294, "largest_force_left_eV_per_angstrom": 0.102, "dopants": {"Ho": {"effective_coordination_number": 5.02, "oxygen_bond_angstrom": 2.228, "share_of_its_oxygens_on_Si": 0.46, "share_of_its_oxygens_on_Hf": 0.62}, "Ti": {"effective_coordination_number": 5.09, "oxygen_bond_angstrom": 1.918, "share_of_its_oxygens_on_Si": 0.08, "share_of_its_oxygens_on_Hf": 0.83}}, "Si_O_Si_bridges": 41, "oxygens_on_one_Si": 14, "O_O_bonds": 0}, "structure_from_the_learned_potentials": {"cell_angstrom": [10.5, 10.5, 29.0], "elements": "O O O O O Si Si O Si Si Si Si O O O O O O Si O O O Si O Si Si O Si Si O O O O O O Si O O O O Si O O O O Si Si Si O O O Si Si Si O O O O O O O Si O O O Si O O Si Si O O Hf O O O Hf Hf O O O O Hf O O Hf O O Hf O Hf O O O Hf O O O O O Hf Hf O O O O O O O Hf O O O O O O O Hf Hf Hf Hf O O O O O Hf O O Hf Hf O O Hf Hf O O Hf Hf O Hf Hf O O Ho Ho O Ti O O Ti O O Ho O Ho O O Ho O O O O O Ho", "tags": "000111011101001011000011101100111010001100010100101011000010011110001111122112112121112111222211122221122222211211121122211122222212112112111221111111111111111111111", "positions_angstrom": [[0.65, 7.372, 8.57], [7.923, 1.244, 8.798], [8.606, 9.774, 5.785], [2.779, 1.521, 13.727], [3.427, 0.576, 10.637], [8.062, 6.574, 9.888], [7.054, 9.508, 6.228], [6.988, 6.338, 11.047], [8.334, 2.764, 9.114], [1.001, 8.495, 12.14], [3.577, 5.791, 7.16], [9.396, 8.18, 14.429], [9.646, 9.429, 8.093], [1.666, 3.479, 5.233], [8.846, 7.979, 10.037], [0.365, 2.667, 7.331], [9.379, 4.035, 12.008], [1.124, 4.724, 10.655], [6.63, 6.561, 6.963], [2.725, 1.775, 6.855], [2.504, 6.864, 6.561], [7.392, 6.573, 8.408], [1.573, 0.83, 12.881], [1.284, 1.56, 11.439], [7.937, 3.163, 11.912], [6.426, 0.661, 8.536], [5.818, 0.494, 9.988], [10.063, 4.308, 10.56], [10.016, 9.482, 6.525], [9.395, 3.806, 5.461], [9.854, 2.947, 9.686], [9.26, 5.485, 9.83], [4.729, 8.824, 11.086], [0.58, 0.2, 6.342], [5.274, 0.494, 12.588], [1.262, 1.297, 7.345], [8.175, 3.65, 7.774], [7.003, 2.709, 5.534], [7.406, 3.298, 10.357], [3.559, 4.977, 11.12], [0.353, 3.848, 6.185], [1.536, 0.612, 8.773], [5.041, 6.431, 7.252], [2.634, 2.915, 9.573], [3.737, 4.37, 6.414], [3.164, 1.391, 15.316], [5.783, 1.675, 5.844], [3.136, 2.977, 5.849], [10.096, 8.431, 12.96], [4.432, 2.27, 5.116], [6.962, 3.74, 13.016], [7.929, 3.869, 6.187], [2.589, 4.508, 9.92], [2.196, 1.412, 10.08], [6.676, 9.743, 7.801], [6.801, 7.912, 6.058], [5.627, 1.62, 7.478], [6.175, 0.134, 5.402], [8.046, 7.366, 14.237], [0.434, 5.36, 6.801], [0.163, 8.031, 6.108], [10.208, 8.476, 9.325], [0.645, 8.921, 10.585], [1.848, 7.136, 12.389], [7.206, 9.405, 19.389], [0.928, 6.899, 7.014], [2.892, 5.455, 8.592], [7.207, 5.324, 6.076], [4.818, 10.406, 11.119], [5.568, 0.08, 14.138], [5.443, 9.022, 14.324], [8.003, 6.623, 18.144], [8.852, 0.92, 13.94], [1.431, 0.156, 21.871], [10.175, 8.261, 23.881], [7.234, 1.716, 20.151], [9.944, 3.949, 16.329], [3.178, 1.573, 22.354], [0.775, 9.349, 17.94], [8.594, 0.637, 17.859], [6.679, 0.203, 23.826], [0.04, 4.18, 19.804], [10.176, 6.821, 22.357], [2.296, 0.332, 16.21], [5.635, 5.593, 16.008], [8.504, 3.426, 19.994], [4.926, 7.936, 22.067], [8.369, 3.478, 18.0], [1.227, 5.822, 19.3], [6.974, 0.722, 14.687], [4.927, 9.409, 23.456], [8.438, 5.407, 21.871], [3.177, 0.204, 23.827], [8.424, 7.933, 22.069], [2.647, 8.998, 17.294], [3.278, 6.258, 20.249], [9.247, 9.71, 15.042], [6.673, 8.262, 23.884], [4.927, 2.687, 22.064], [6.679, 5.452, 23.826], [4.928, 4.159, 23.454], [1.379, 2.662, 19.309], [2.043, 7.003, 17.826], [10.18, 5.452, 23.831], [3.178, 5.454, 23.829], [3.178, 8.263, 23.882], [8.438, 0.156, 21.871], [1.43, 5.406, 21.872], [10.18, 0.201, 23.829], [3.946, 4.412, 16.827], [0.551, 2.536, 17.429], [8.428, 2.684, 22.069], [2.671, 4.294, 18.485], [0.242, 5.432, 17.481], [9.965, 1.746, 20.211], [1.427, 7.934, 22.07], [9.07, 2.103, 15.546], [6.935, 5.039, 17.604], [3.176, 6.824, 22.356], [6.675, 6.823, 22.357], [1.428, 9.409, 23.456], [6.61, 4.269, 19.805], [3.023, 8.791, 19.542], [1.877, 9.755, 12.696], [4.932, 0.16, 21.871], [10.179, 3.012, 23.878], [8.428, 9.408, 23.456], [6.676, 3.013, 23.88], [1.43, 2.684, 22.067], [1.43, 4.158, 23.456], [1.21, 9.62, 19.944], [3.18, 3.012, 23.881], [6.487, 7.098, 20.302], [4.53, 4.361, 20.06], [6.677, 1.574, 22.355], [4.943, 5.673, 18.447], [2.443, 8.08, 15.592], [8.431, 4.158, 23.456], [4.69, 7.552, 19.329], [4.605, 8.299, 17.483], [8.338, 7.77, 19.681], [10.179, 1.571, 22.354], [4.929, 5.409, 21.87], [3.257, 2.82, 20.343], [6.977, 5.536, 14.129], [2.51, 5.325, 13.206], [9.689, 9.416, 20.005], [1.241, 6.418, 16.1], [0.331, 1.048, 13.868], [8.084, 4.691, 15.872], [8.352, 0.276, 19.662], [10.281, 6.933, 20.19], [8.331, 1.611, 12.194], [7.138, 1.814, 16.721], [2.977, 5.614, 15.478], [4.932, 6.767, 11.319], [0.636, 4.855, 14.986], [5.603, 3.295, 17.328], [0.024, 0.493, 16.667], [1.891, 0.773, 19.251], [10.407, 7.431, 15.456], [4.689, 0.849, 15.317], [3.15, 2.869, 15.921], [4.675, 6.175, 13.372], [4.506, 7.404, 15.262]]}, "structure_after_r2SCAN": {"cell_angstrom": [10.5, 10.5, 29.0], "elements": "O O O O O Si Si O Si Si Si Si O O O O O O Si O O O Si O Si Si O Si Si O O O O O O Si O O O O Si O O O O Si Si Si O O O Si Si Si O O O O O O O Si O O O Si O O Si Si O O Hf O O O Hf Hf O O O O Hf O O Hf O O Hf O Hf O O O Hf O O O O O Hf Hf O O O O O O O Hf O O O O O O O Hf Hf Hf Hf O O O O O Hf O O Hf Hf O O Hf Hf O O Hf Hf O Hf Hf O O Ho Ho O Ti O O Ti O O Ho O Ho O O Ho O O O O O Ho", "tags": "000111011101001011000011101100111010001100010100101011000010011110001111122112112121112111222211122221122222211211121122211122222212112112111221111111111111111111111", "positions_angstrom": [[0.65, 7.372, 8.57], [7.923, 1.244, 8.798], [8.606, 9.774, 5.785], [2.761, 1.732, 13.475], [3.386, 0.694, 10.625], [8.037, 6.619, 9.9], [7.054, 9.508, 6.228], [6.917, 6.416, 11.04], [8.302, 2.774, 9.102], [1.032, 8.616, 12.044], [3.577, 5.791, 7.16], [9.264, 8.383, 14.19], [9.646, 9.429, 8.093], [1.666, 3.479, 5.233], [8.854, 8.006, 10.043], [0.365, 2.667, 7.331], [9.229, 4.069, 11.992], [1.078, 4.732, 10.701], [6.63, 6.561, 6.963], [2.725, 1.775, 6.855], [2.504, 6.864, 6.561], [7.392, 6.573, 8.408], [1.52, 0.949, 12.789], [1.151, 1.612, 11.342], [7.763, 3.233, 11.799], [6.426, 0.661, 8.536], [5.786, 0.485, 9.958], [10.001, 4.332, 10.582], [10.016, 9.482, 6.525], [9.395, 3.806, 5.461], [9.805, 2.982, 9.699], [9.232, 5.53, 9.861], [4.621, 8.907, 11.101], [0.58, 0.2, 6.342], [5.223, 0.681, 12.491], [1.262, 1.297, 7.345], [8.175, 3.65, 7.774], [7.003, 2.709, 5.534], [7.3, 3.399, 10.236], [3.523, 4.982, 11.082], [0.353, 3.848, 6.185], [1.536, 0.612, 8.773], [5.041, 6.431, 7.252], [2.551, 2.954, 9.51], [3.737, 4.37, 6.414], [3.15, 1.717, 15.061], [5.783, 1.675, 5.844], [3.136, 2.977, 5.849], [10.114, 8.538, 12.804], [4.432, 2.27, 5.116], [6.774, 3.799, 12.888], [7.929, 3.869, 6.187], [2.532, 4.519, 9.909], [2.135, 1.462, 10.045], [6.676, 9.743, 7.801], [6.801, 7.912, 6.058], [5.627, 1.62, 7.478], [6.175, 0.134, 5.402], [7.954, 7.552, 13.895], [0.434, 5.36, 6.801], [0.163, 8.031, 6.108], [10.212, 8.493, 9.312], [0.68, 9.028, 10.495], [1.893, 7.265, 12.234], [7.076, 9.783, 18.936], [0.928, 6.899, 7.014], [2.892, 5.455, 8.592], [7.207, 5.324, 6.076], [4.756, 10.488, 11.093], [5.572, 0.35, 14.033], [5.548, 9.304, 14.277], [7.896, 6.988, 17.741], [8.799, 1.138, 13.717], [1.268, 0.531, 21.455], [10.013, 8.637, 23.465], [7.082, 2.079, 19.727], [9.839, 4.302, 15.922], [3.016, 1.948, 21.938], [0.654, 9.664, 17.554], [8.544, 1.022, 17.488], [6.517, 0.578, 23.41], [-0.101, 4.538, 19.451], [10.014, 7.196, 21.942], [2.255, 0.704, 15.97], [5.534, 5.944, 15.644], [8.374, 3.808, 19.608], [4.764, 8.311, 21.651], [8.276, 3.862, 17.619], [1.093, 6.168, 18.94], [6.948, 1.077, 14.51], [4.765, 9.784, 23.04], [8.276, 5.783, 21.456], [3.015, 0.579, 23.411], [8.262, 8.309, 21.654], [2.536, 9.325, 16.926], [3.121, 6.618, 19.852], [9.072, 9.924, 14.738], [6.511, 8.637, 23.468], [4.765, 3.062, 21.648], [6.516, 5.827, 23.41], [4.765, 4.534, 23.039], [1.236, 3.021, 18.925], [1.925, 7.343, 17.476], [10.018, 5.828, 23.415], [3.015, 5.829, 23.413], [3.016, 8.639, 23.466], [8.276, 0.531, 21.456], [1.267, 5.781, 21.456], [10.017, 0.577, 23.413], [3.865, 4.767, 16.499], [0.462, 2.908, 17.031], [8.265, 3.06, 21.653], [2.576, 4.63, 18.134], [0.167, 5.719, 17.122], [9.796, 2.129, 19.82], [1.264, 8.309, 21.655], [9.016, 2.45, 15.215], [6.834, 5.415, 17.201], [3.014, 7.199, 21.94], [6.513, 7.198, 21.942], [1.265, 9.784, 23.041], [6.479, 4.628, 19.448], [2.905, 9.162, 19.164], [1.872, 9.884, 12.636], [4.77, 0.535, 21.455], [10.017, 3.387, 23.462], [8.266, 9.783, 23.04], [6.513, 3.388, 23.464], [1.268, 3.06, 21.651], [1.268, 4.533, 23.04], [1.056, 9.938, 19.546], [3.017, 3.387, 23.465], [6.356, 7.482, 19.895], [4.4, 4.683, 19.669], [6.514, 1.95, 21.94], [4.825, 6.02, 18.086], [2.311, 8.409, 15.226], [8.268, 4.533, 23.04], [4.548, 7.898, 18.935], [4.469, 8.594, 17.088], [8.194, 8.157, 19.258], [10.016, 1.946, 21.939], [4.766, 5.784, 21.454], [3.104, 3.127, 19.954], [6.825, 5.777, 13.715], [2.42, 5.424, 13.054], [9.542, 9.79, 19.637], [1.148, 6.76, 15.774], [0.32, 1.195, 13.834], [7.956, 4.995, 15.482], [8.222, 0.651, 19.258], [10.14, 7.308, 19.778], [8.191, 1.671, 11.96], [7.091, 2.233, 16.413], [2.886, 5.95, 15.173], [4.813, 6.842, 11.058], [0.566, 5.183, 14.587], [5.506, 3.663, 17.004], [-0.021, 0.876, 16.337], [1.647, 1.122, 18.848], [10.207, 7.704, 15.322], [4.661, 1.153, 15.16], [3.097, 3.244, 15.519], [4.649, 6.396, 13.095], [4.388, 7.704, 14.89]]}, "notes_on_the_results": {"known_limit": "Where our DFT code holds a lanthanide's 4f shell in the core, it uses pslibrary's PAW files with an added f projector. That projector was set by agreement with VASP, so a repeat in VASP isn't wholly independent. "}, "run_times": ["melt and quench of 2 cells with the learned potential PET-MAD, 64 runs (165 atoms): 2,099 to 6,058 s each on 4 vCPUs (AMD EPYC, Intel Xeon).", "r²SCAN relaxation in our DFT code, 128 runs (165 atoms): 140 to 911 s each on 16 vCPUs (AMD EPYC, Intel Xeon).", "HSE06 single point in our DFT code, 4 runs (165 atoms): 481 to 736 s each on 16 vCPUs (AMD EPYC)."]}